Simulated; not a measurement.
{"formula": "K4AcNp3O12", "space_group": "Im-3m", "property": "refractive index and optical absorption", "method": {"name": "r²SCAN by independent particles, moved to HSE06's gap, without excitons, local fields, phonons or spin–orbit coupling", "program": "dft", "known_error": "In our test on PbTe, whose gap spin–orbit coupling nearly closes, this method falsely made it a solar cell of 28% efficiency."}, "notes": ["Spin–orbit coupling, which is left out, splits a partly filled f shell, and may change the gap and this spectrum markedly.", "The onsets share the error of HSE06's gap. We have no test on such magnets, and in our tests on four magnetic dioxides of actinides HSE06 missed the measured gap by 0.3 eV on average.", "The remaining notes are on the crystal's structure and ground state.", "A partly filled 5f shell has several states in r²SCAN, and a calculation can end in one that is up to 0.1 eV per atom above the lowest, with another gap and another ranking of the magnetic orders.", "The ground state's moments on neptunium are the spins alone, without the orbital moments that spin–orbit coupling brings. The real moments on neptunium, and their order, may be quite different, or they may vanish.", "r²SCAN puts the filled 5f levels of neptunium too high and the empty ones too low, so the real gap may be much wider than r²SCAN's, as it was by 1.5 to 2 eV in our tests of three dioxides.", "The ground state's band edges weren't searched for again with spin–orbit coupling, so its gap with that may be too wide. The ground state's two gaps alone don't show whether spin–orbit coupling has inverted the bands.", "With spin–orbit coupling a gap in r²SCAN is usually too narrow, unless the bands are inverted, so it needn't be nearer the real one than the gap without.", "r²SCAN can choose the wrong magnetic order, or give one to a crystal that really has none."], "caution": "Some of these results are doubtful; see the notes after them.", "structure": {"cell": {"a": 8.729}, "sites": [["K", "8c", 0.25, 0.25, 0.25], ["Ac", "2a", 0, 0, 0], ["Np", "6b", 0, 0.5, 0.5], ["O", "12d", 0.25, 0, 0.5], ["O", "12e", 0.276, 0, 0]], "relaxed_in": "r²SCAN", "starting_structure": "a calculated one from the Alexandria database"}, "values": {"refractive_index_at_long_wavelengths": 1.99, "electronic_permittivity": 3.96, "refractive_index_at_589_nm": 2.07, "abbe_number": 13, "onset_of_direct_absorption_at_1_per_μm_eV": 2.93, "onset_above_band_gap_eV": 0.16, "onset_of_direct_absorption_at_10_per_μm_eV": 3.08, "direct_absorption_at_589_nm_per_μm": 0, "efficiency_of_an_ideal_solar_cell_0.5_μm_thick_by_direct_absorption_percent": 4.7}, "ground_state": {"method": "r²SCAN", "program": "dft", "energy_above_hull_meV_per_atom": 44, "magnetic_order": "antiferromagnetic"}, "notes_on_the_results": {"notes": ["Spin–orbit coupling takes much of r²SCAN's gap, so this spectrum, which lacks it, may be far from the real one.", "Every transition is moved up by 2.17 eV, which makes the least direct gap 2.77 eV, as in HSE06. That is also its band gap. The calculated cell, of 40 atoms, is nearly 8 copies of a smaller one, whose bands it folds together, so the least direct gap here may be an indirect gap of that smaller cell.", "The transition across r²SCAN's least direct gap is forbidden or nearly so: its Kane energy 2|p|²/m is under 0.01 eV. No transition at that point up to 3.0 eV higher has a mean Kane energy of 1 eV.", "Some polarisation reaches 1 per μm at 2.89 eV, and at 3.04 eV all of them do, a spread of 0.15 eV.", "Up to 10 eV, the mean ε₂, smoothed by 0.1 eV, has peaks of 2.3 at 3.2 eV, 2.9 at 5.5 eV, 4.0 at 7.2 eV and 4.3 at 8.2 eV.", "Sunlight (AM1.5G) offers 3.4 mA/cm² above the band gap of 2.77 eV, of which a film 500 nm thick on a mirror, with no reflection at its front, absorbs 2.1. With only the radiative loss of a perfect absorber with that gap, a film's efficiency would be 4.7%. That is as uncertain as the absorption near the edge.", "The shift exceeds the gap that it corrects, so the strength of the absorption near the edge is uncertain. Where that absorption is strong, the index is uncertain too, even at long wavelengths. In a magnet one shift for all transitions is crude, and those within an ion's own shell, which colour many such crystals, are missing. Its magnetic order, with its orbitals, has less symmetry than the given structure, and so adds to any difference between polarisations. Domains, or warmth, would average that part out. With Np, spin–orbit coupling could lower the edge by anything from almost nothing to about 1.2 eV, and no value from this spectrum is corrected for that. If p, d or f levels of Np form a band edge, spin–orbit coupling mixes them, which can brighten a weak or forbidden transition, though not one that parity forbids, and can shrink the spread between polarisations. r²SCAN misplaces the f levels of Np, so the transitions from or to them are unreliable.", "The order of its spins splits polarisations that the given structure makes alike, so the spread of the onsets is unsure, and the birefringence may owe something to that order.", "The remaining notes are on the crystal's structure and ground state.", "In its magnetic order, a distortion shifts atoms by up to 0.08 Å, which is averaged out in the structure that is given."]}, "run_times": {"this_property": ["HSE06 single point, 2 runs (40 atoms, 8 k-points, spin-polarised): 6.8 to 11 min each on 32 vCPUs (Intel Xeon).", "PBEsol+U single point, 2 runs (40 atoms, 4 k-points, spin-polarised): 59 to 97 s each on 4 vCPUs (Intel Xeon).", "PBEsol+U single point (40 atoms, 4 k-points, spin-polarised): 73 s on 16 vCPUs (Intel Xeon).", "PBEsol+U search for the lowest filling of the orbitals (40 atoms, 4 k-points, spin-polarised, light settings): 14 min on 4 vCPUs (Intel Xeon).", "r²SCAN single point with independent-particle optics, 2 runs (40 atoms, 54 k-points, spin-polarised): 26 s (1 k-point for the optics, 149 empty bands) and 87 min (230 empty bands, k·p interpolation between the k-points) on 16 vCPUs.", "Together these used 34 vCPU-hours."]}}